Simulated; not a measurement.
{"kind": "the pinning of a ferroelectric domain wall by a point defect", "material": "AlN", "phase": "wurtzite (P6₃mc), whose non-polar parent has flat hexagonal layers. That phase is assumed, and needn't be the stable one, nor switch in practice", "condition": "on its own relaxed lattice", "wall": "180° wall on (11-20), the armchair inversion boundary", "defect": "Sc in place of Al paired with O in place of N, with a charge of +1", "site": "at (0.333, 0.667, 0) and (−0.333, 0.333, 0) of the non-polar parent's cell", "method": "Plane-wave PAW DFT at 0 K, with no applied field and no zero-point energy, in our DFT code, whose builds are named with the runs below. The main method is r²SCAN+rVV10, on whose forces the structures were relaxed. The periodic cell has 240 sites and two walls, and is 23 Å long. Its vectors are held at the clean cell's, midway through a step. The defect repeats every 9.9 Å along the wall, one to 107 Å², and every energy is for that area. A uniform background balances its charge, with no correction. Its images make a charged sheet, whose field can attract a wall that is more polarisable than a domain. One wall was put at 6 places, 1.6 Å apart. At each, the defect began on its own site, wherever the switching had carried that, and its diffusion wasn't searched. Deep in a domain the defect lies 7.8 Å or more from either wall. Each time DFT relaxed it, the learned potential PET-MAD then relaxed 11 shaken copies, and DFT tried the lowest other forms that it found, and those from the wall's other places, if any. A wall's stated distance leaves out any slide or lean of under a fifth of a step. At its lowest place, the host's moves and any empty site count from a clean cell whose wall lies only about there, which can shift them by 0.1 Å or more. A climbing elastic band joins each place to the next. It began on the clean wall's path, and on another too where PET-MAD found a lower one from other orders of the moving rows. The wall was held flat, so that all the rows of atoms in one plane reverse together, and PET-MAD proposed the band's steps. A wall that moves row by row meets lower barriers. The values in r²SCAN, PBEsol, LDA and HSE06 are single points on the main method's structures, stretched to each one's own lattice, which tend to agree better than separate relaxations would. Our DFT code's energies are on a shifted 2×2×1 k-mesh, at a cutoff of 540 eV (510 in HSE06). Its search for lower electronic states was on for each of those points, which were closed shells, without spin.", "numerical_checks": "For 55 cases in AlN, GaN and ZnO, a cell of 1.5 or 2 times the area, with longer columns, changed 54 bindings by 0.012 eV on average (7% of their mean size, and 0.15 eV at most, though some under 0.04 eV rose by half or more), and one by 0.22 eV, or 46% (GaN's N vacancy with a charge of +3, which took another form in the wider cell). But the barrier through the defect, less the clean wall's, fell in 46 of the 47 that have one, on average by about 100% of its mean size, and in nine enough to change its sign. For three defects in PbTiO₃, at 2.25 times the area, those two changes were 27% and 87%. For six at HfO₂'s Pbca wall, at twice the area, they were 7% and 104%, and for a charged vacancy the second changed sign. At another of HfO₂'s (010) walls three bindings fell by 8 to 38%, most for a charged vacancy that had held the wall partway through a step. So barriers, and such bindings, hold only for the cell that is named. Other walls of fluorites, and the niobates, hadn't been compared so. In 16 cases VASP's bindings on the same structures differed by 4% on average. Three times as many shaken copies changed none of 15 defects in AlN, HfO₂ and PbTiO₃ by over 1 meV, but shakes can miss a lower form altogether. Only fluorites can have had such starts, and the method says if they did. ", "series": ["The 180° wall on (11-20), the armchair inversion boundary, in AlN, on its own relaxed lattice, with a defect at (0.333, 0.667, 0) and (−0.333, 0.333, 0) of the non-polar parent's cell, in a supercell of 240 sites, changing the defect"], "lab_check": "No measured barrier or binding energy was found, nor any directly measured wall energy, so those are unchecked. The main method met five of six marks on walls' structure and gap, which were set beforehand. At GaN's (10-10) wall one domain's Ga layers lie 7.5 pm along c from the other's N layers, against a measured 8 ± 1 (7% less), and the wall expands by 4.7 pm, against 0 ± 4, which is the miss (1.7% of the planes' spacing; Labat et al., doi:10.1021/acsnano.5b03857). That plane is lower than (11-20), as is seen. The gap there is unchanged within 0.4%, where luminescence suggests a fall of 0.55% (arXiv:1607.04036). That met its mark only barely, so small changes of a gap shouldn't be trusted. In GaN with 31% Sc, the steps between facing columns are 2% larger for the metals, and 15% smaller for N, than those imaged in a film that its authors modelled at that share (arXiv:2312.08645).", "frame": "The wall lies in the xy plane, with the domain A above it and B below, and a step moves it upwards, so that B grows. From the non-polar parent, A's cations are shifted against its anions towards +x, and B's towards −x, and at a 90° wall both towards +z as well. A row is a line of atoms along x.", "meanings": "The binding energy is how far the lowest of the wall's places lies below the defect deep in the domain that it prefers. It's about zero or negative for a defect that repels the wall. The highest climb is the largest rise from any place to a later one as the wall passes, where steps beyond those calculated are taken to have the clean barrier.", "binding_energy_eV": {"r²SCAN+rVV10": 0.153, "r²SCAN": 0.143, "PBEsol": 0.166, "LDA": 0.175, "HSE06": 0.156}, "energy_deep_in_B_less_that_deep_in_A_eV": {"r²SCAN+rVV10": 0.0, "r²SCAN": 0.0, "PBEsol": 0.0, "LDA": 0.0, "HSE06": 0.0}, "clean_wall's_barrier_eV": {"r²SCAN+rVV10": 2.042, "r²SCAN": 2.048, "PBEsol": 1.873, "LDA": 1.946, "HSE06": 2.017}, "highest_climb_to_pass_the_defect_upwards_and_downwards_eV": {"r²SCAN+rVV10": [2.237, 2.203], "r²SCAN": [2.232, 2.2], "PBEsol": [2.077, 2.039], "LDA": [2.161, 2.121], "HSE06": [2.21, 2.174]}, "agreement": "The methods agree on the sign of the defect's binding energy to the wall, and span 18% of the largest value. The methods agree on the sign of the highest climb to pass the defect, in the harder direction, less the clean wall's barrier, and span 14% of the largest value.", "as_the_wall_passes": {"states": ["defect deep in A", "wall 3.1 Å below the pair's middle", "top of band 1", "wall 1.6 Å below the pair's middle", "top of band 2", "wall 0.0 Å below the pair's middle", "top of band 3", "wall 1.6 Å above the pair's middle", "top of band 4", "wall 3.1 Å above the pair's middle", "top of band 5", "wall 4.7 Å above the pair's middle", "defect deep in B"], "energies_eV": {"r²SCAN+rVV10": [0.0, 0.011, 2.05, -0.071, 1.863, -0.153, 1.607, -0.097, 1.977, 0.032, 2.084, -0.012, 0.0], "r²SCAN": [0.0, 0.011, 2.057, -0.071, 1.878, -0.143, 1.629, -0.088, 1.988, 0.031, 2.088, -0.012, 0.0], "PBEsol": [0.0, 0.012, 1.872, -0.08, 1.68, -0.166, 1.442, -0.115, 1.794, 0.022, 1.911, -0.008, 0.0], "LDA": [0.0, 0.012, 1.946, -0.078, 1.744, -0.175, 1.49, -0.123, 1.86, 0.025, 1.986, -0.009, 0.0], "HSE06": [0.0, 0.012, 2.019, -0.084, 1.833, -0.156, 1.588, -0.099, 1.951, 0.027, 2.055, -0.011, 0.0]}}, "in_r²SCAN+rVV10": {"clean_wall_energy_mJ_per_m2": 299, "single_domain": {"lattice_Å": {"a": 3.104, "c": 4.973}, "change_of_polarisation_as_the_wall_passes_by_Berry_phases_µC_per_cm2": 269.7}, "deep_in_A": {"Sc in place of Al": {"distances_to_the_nearest_counter_ions_Å": [2.01, 2.01, 2.06, 2.09, 2.9], "Bader_charge": 1.9}, "O in place of N": {"distances_to_the_nearest_counter_ions_Å": [1.9, 1.9, 1.93, 2.09, 3.22], "Bader_charge": -1.72}, "from_the_first_part_to_the_second_Å": [-0.59, -1.0, -1.74], "furthest_move_of_a_host_atom": "N, by 0.15 Å"}, "deep_in_B": {"Sc in place of Al": {"distances_to_the_nearest_counter_ions_Å": [2.01, 2.01, 2.06, 2.09, 2.9], "Bader_charge": 1.9}, "O in place of N": {"distances_to_the_nearest_counter_ions_Å": [1.9, 1.9, 1.93, 2.09, 3.22], "Bader_charge": -1.72}, "from_the_first_part_to_the_second_Å": [0.59, -1.0, -1.74], "furthest_move_of_a_host_atom": "N, by 0.15 Å"}, "at_the_lowest_of_the_wall's_places": {"Sc in place of Al": {"distances_to_the_nearest_counter_ions_Å": [1.98, 2.0, 2.09, 2.11, 2.74], "Bader_charge": 1.9}, "O in place of N": {"distances_to_the_nearest_counter_ions_Å": [1.86, 1.88, 1.97, 2.09, 3.14], "Bader_charge": -1.72}, "from_the_first_part_to_the_second_Å": [0.17, -1.02, -1.82], "furthest_move_of_a_host_atom": "N, by 0.17 Å"}}, "from_the_last_filled_level_to_the_first_empty_one_on_the_k-mesh_deep_in_A_deep_in_B_and_at_the_lowest_place_eV": {"about": "The charged sheet bends the bands across this cell, which can narrow these by 1 eV or more, and in a squat cell its images can widen them. So they're neither the crystal's gap nor a lone defect's level.", "r²SCAN+rVV10": [4.51, 4.51, 4.17], "HSE06": [5.54, 5.54, 5.19], "with_the_walls_and_no_defect": {"r²SCAN+rVV10": 5.43, "HSE06": 6.19}}, "structure_in_r²SCAN+rVV10": {"about": "The atoms within 3.9 Å of the first-named part of the defect at the lowest of the wall's places, in Å from it.", "atoms": ["Sc 0.000 0.000 0.000", "N -0.405 1.942 0.040", "N -0.420 -0.965 1.705", "O 0.173 -1.020 -1.818", "N 2.113 -0.014 -0.017", "N -2.739 0.005 0.012", "Al 2.128 -0.924 -1.630", "Al -2.298 -0.917 1.625", "Al -2.314 1.845 0.036", "Al 0.229 -2.710 1.608", "Al 0.226 2.738 1.589", "Al 0.219 0.005 3.171", "Al 2.693 1.768 0.030", "Al -0.487 2.762 -1.624", "Al 2.703 -0.897 1.554", "Al -0.455 -2.760 -1.665", "Al -0.477 0.011 -3.249", "Al -2.964 -0.923 -1.629", "N -0.341 -3.552 0.018", "N 0.122 1.769 -3.113", "N -0.373 1.800 3.115", "N 2.117 0.001 3.107", "N 2.117 -2.685 1.565", "N 2.117 2.690 1.557"]}, "run_times": ["r²SCAN+rVV10 relaxation of the unit cell in our DFT code, with starts or steps proposed by the learned potential PET-MAD, and its Berry phases (4 atoms): 26 s on 8 vCPUs (AMD EPYC).", "r²SCAN+rVV10 relaxations and elastic bands of a clean wall in our DFT code, with starts or steps proposed by the learned potential PET-MAD (60 atoms): 322 s on 8 vCPUs (AMD EPYC).", "r²SCAN+rVV10 single points in our DFT code, with a search for lower electronic states (60 atoms): 61 s on 8 vCPUs (AMD EPYC).", "r²SCAN+rVV10 relaxations and elastic bands of the clean wall in the defect's cell, in our DFT code, with starts or steps proposed by the learned potential PET-MAD (240 atoms): 3,493 s on 16 vCPUs (AMD EPYC).", "r²SCAN+rVV10 relaxations of the defect with the wall at one place, in our DFT code, with starts or steps proposed by the learned potential PET-MAD, 8 runs (240 atoms): 160 to 221 s each on 16 vCPUs (AMD EPYC).", "r²SCAN+rVV10 relaxations in our DFT code, where the defect's forms at the wall's places differed, from each other's: 6 s on 16 vCPUs (AMD EPYC).", "r²SCAN+rVV10 elastic bands of one step of the wall, in our DFT code, with starts or steps proposed by the learned potential PET-MAD, 5 runs (240 atoms): 899 to 1,743 s each on 16 vCPUs (AMD EPYC).", "r²SCAN+rVV10 single points in our DFT code, with a search for lower electronic states, 2 runs (240 atoms): 378 to 1,560 s each on 16 vCPUs (AMD EPYC).", "r²SCAN relaxation of the unit cell in our DFT code, with starts or steps proposed by the learned potential PET-MAD, and its Berry phases (4 atoms): 22 s on 8 vCPUs (AMD EPYC).", "r²SCAN single points in our DFT code, with a search for lower electronic states, 2 runs (240 atoms): 807 to 1,376 s each on 16 vCPUs (AMD EPYC, Intel Xeon).", "PBEsol relaxation of the unit cell in our DFT code, with starts or steps proposed by the learned potential PET-MAD, and its Berry phases (4 atoms): 20 s on 8 vCPUs (AMD EPYC).", "PBEsol single points in our DFT code, with a search for lower electronic states, 2 runs (240 atoms): 165 to 353 s each on 16 vCPUs (AMD EPYC).", "LDA relaxation of the unit cell in our DFT code, with starts or steps proposed by the learned potential PET-MAD, and its Berry phases (4 atoms): 17 s on 8 vCPUs (AMD EPYC).", "LDA single points in our DFT code, with a search for lower electronic states, 2 runs (240 atoms): 189 to 370 s each on 16 vCPUs (AMD EPYC).", "HSE06 relaxation of the unit cell in our DFT code, with starts or steps proposed by the learned potential PET-MAD (4 atoms): 19 s on 8 vCPUs (AMD EPYC).", "HSE06 single points in our DFT code, with a search for lower electronic states, 2 runs (240 atoms): 85 to 161 s each on one H200."]}